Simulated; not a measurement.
{"formula": "C4H20N18O2", "space_group": "P-1", "property": "refractive index and optical absorption", "method": {"name": "r²SCAN+rVV10 by independent particles, moved to HSE06's gap, without excitons, local fields, phonons or spin–orbit coupling", "program": "dft", "known_error": "In our tests on three crystals of molecules or rare-gas atoms the refractive index was 6 to 9% too high, partly because their relaxed cells are denser than the measured ones."}, "notes": ["Local fields, which are strong in a molecule or a molecular ion, would lower the index most along its bonds, and can halve the birefringence, though they hardly changed a carbonate's.", "The onsets rest on HSE06's gap, which is too narrow in such crystals, and leave out excitons, which lower a real edge and so take back much of that error, or reverse it. In our two tests, that gap lay 0.3 and 0.4 eV above the measured edge of absorption.", "Coordinates of k are in the reciprocal axes of the conventional cell.", "The remaining notes are on the crystal's structure and ground state.", "In a crystal of molecules, the gap in r²SCAN+rVV10 was typically 35 to 45% narrower than by G₀W₀ in our tests."], "caution": "The crystal's structure or ground state is in some doubt; see the notes after the results.", "values": {"refractive_index_at_long_wavelengths": 1.67, "electronic_permittivity": 2.79, "refractive_index_at_589_nm": 1.69, "refractive_index_at_589_nm_by_polarisation": {"at 33° from b": 1.48, "at 28° from a": 1.76, "at 39° from c": 1.81}, "birefringence_at_long_wavelengths": 0.307, "birefringence_at_589_nm": 0.328, "abbe_number": 42, "onset_of_direct_absorption_at_1_per_μm_eV": 5.66, "onset_above_band_gap_eV": 0.14, "onset_of_direct_absorption_at_10_per_μm_eV": 5.78, "direct_absorption_at_589_nm_per_μm": 0, "efficiency_of_an_ideal_solar_cell_0.5_μm_thick_by_direct_absorption_percent": 0.0}, "structure": {"cell": {"a": 7.493, "b": 7.369, "c": 7.949, "alpha": 79.93, "beta": 68.85, "gamma": 61.81}, "sites": [["C", "2i", 0.0615, 0.4313, 0.4239], ["C", "2i", 0.4112, 0.7018, 0.312], ["H", "2i", 0.0968, 0.8949, 0.3617], ["H", "2i", 0.0828, 0.7101, 0.1558], ["H", "2i", 0.2074, 0.823, 0.7008], ["H", "2i", 0.2068, 0.1594, 0.9787], ["H", "2i", 0.2051, 0.8492, 0.0354], ["H", "2i", 0.2581, 1.0146, 0.602], ["H", "2i", 0.2686, 0.4733, 0.7768], ["H", "2i", 0.398, 0.9912, 0.8424], ["H", "2i", 0.4097, 0.4698, 0.9152], ["H", "2i", 0.4417, 0.2866, 0.516], ["O", "2i", 0.2419, 0.0736, 0.8788], ["N", "2i", 0.0137, 0.5767, 0.7026], ["N", "2i", 0.1526, 0.2775, 0.1843], ["N", "2i", 0.2306, 0.899, 0.5809], ["N", "2i", 0.2253, 0.7777, 0.2819], ["N", "2i", 0.2191, 0.7261, 0.1226], ["N", "2i", 0.2671, 0.296, 0.3909], ["N", "2i", 0.3193, 0.2019, 0.2397], ["N", "2i", 0.4179, 0.7617, 0.4577], ["N", "2i", 0.4094, 0.4354, 0.7974]], "relaxed_in": "r²SCAN+rVV10", "starting_structure": "a calculated one from the Materials Cloud three-dimensional crystals database, as copied in the data set Massive Atomic Diversity"}, "ground_state": {"method": "r²SCAN+rVV10", "program": "dft", "energy_above_hull_meV_per_atom": 198, "magnetic_order": "none"}, "notes_on_the_results": {"notes": ["Every transition is moved up by 1.17 eV, which makes the least direct gap 5.61 eV, as in HSE06. The band gap in HSE06 is 5.52 eV, and without phonons nothing is absorbed between the two.", "The transition across r²SCAN+rVV10's least direct gap, at the zone-boundary point k = (0, 0.5, 0.5), is forbidden or nearly so: its Kane energy 2|p|²/m is under 0.01 eV. The first transition at that point whose mean Kane energy is 1 eV or more lies 0.92 eV higher.", "Some polarisation reaches 1 per μm at 5.63 eV, and at 5.72 eV all of them do, a spread of 0.09 eV. The first polarisation lies at 40° from b and the last at 39° from b, 74° apart.", "Up to 13 eV, the mean ε₂, smoothed by 0.1 eV, has peaks of 2.4 at 6.0 eV, 1.5 at 6.6 eV, 4.3 at 7.8 eV and 2.7 at 8.4 eV.", "The remaining notes are on the crystal's structure and ground state.", "The crystal's relaxation moved far from the starting structure."]}, "run_times": {"this_property": ["HSE06 single point with band energies (44 atoms, 3×3×3 k-mesh, bands at 7 k-points): 23 s on 16 vCPUs (AMD EPYC).", "r²SCAN+rVV10 single point with independent-particle optics (44 atoms, 4×4×4 k-mesh, 165 bands, k·p interpolation between the k-points): 23 s on 16 vCPUs (AMD EPYC).", "r²SCAN+rVV10 single point with independent-particle optics (44 atoms, 4×4×4 k-mesh, 1 k-point for the optics, 63 empty bands): 22 s on 16 vCPUs (AMD EPYC).", "Together these used 18 vCPU-minutes."]}}